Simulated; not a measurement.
{"material": "amorphous SiO₂/largely crystalline HfO₂ with an oxide layer of 50% Mg and 50% Sm", "family": "dipole layers between amorphous silica and largely crystalline hafnia", "design": {"dopant": "Mg", "codopant": "Sm", "share": 50}, "added_cations_1e14_per_cm2": {"Mg": 3.63, "Sm": 3.63}, "method": "Learned potentials made this structure. NEP89 quenched the two films, and PET-MAD relaxed them, and then, with every mass set to 25 u, melted the middle of the stack at 5000 K, held it at 3200 K for 4.5 ps, cooled it to 1400 K in 9 ps and then to 100 K, and relaxed it. r²SCAN in our DFT code at 500 eV (PAW, Γ point, dipole correction) then relaxed it for up to 12 steps, towards 0.12 eV/Å. Atoms tagged 0 stayed where the potentials put them, and those tagged 2 moved as one body. The undoped stacks' and crystalline oxides' values were calculated beforehand in our DFT code, with the same PAW files. A threshold shift is the vacuum step of a blank, which is the same stack with a layer of HfO₂, less this stack's. The learned potential is poor for open 4f shells, so it melted Y in place of Sm, and only the DFT relaxation tells the two apart. There Sm is trivalent, with its 4f electrons held in the core, so their levels are left out of the gap.", "check_against_measurements": "This method missed its check: for six elements, differences between mean shifts were 0.32 V off, where 0.25 was allowed and predicting no change gives 0.44. That supports a large change's direction, and not its size. The other quantities are unchecked. No measured shift was compared for Sm.", "limits": "There is no silicon channel, gate metal or fixed charge, and the layer was put at the interface by hand. The potentials have no explicit long-range electrostatics. PET-MAD's energies favour large dipoles more than r²SCAN's do, so it probably exaggerates differences between layers. The slab's free faces can set its gap. The melt's height is fixed by an assumed volume for each oxide, which the added thickness mostly repeats.", "note": "This is one small glass. Its step scatters from glass to glass by 0.6 to 1.2 V, depending on the layer, so only the mean of many is a prediction. A state's shares are as our DFT code divides it among the atoms, and another division would give other shares.", "caution": "Some of these results are doubtful; see the notes after them.", "zero_of_the_shifts": "The blank only adds HfO₂ to HfO₂, which should shift nothing, yet its vacuum step lies 0.26 ± 0.05 V from that of the stack with no layer, for an unknown cause. So the zero of these shifts is unsure by about that much, and those from the blank were mostly more negative than the measured ones.", "threshold_shift_of_all_cells_V": {"mean": -0.436, "standard_error": 0.072, "cells": 128, "mean_from_the_stack_with_no_layer": -0.172}, "r2SCAN": {"vacuum_step_hafnia_less_silica_eV": -1.273, "slab_gap_eV": 4.006, "highest_filled_state_shares": {"O": 0.95, "Si": 0.0, "Hf": 0.05, "Mg": 0.0, "Sm": 0.0}, "lowest_empty_state_shares": {"O": 0.44, "Si": 0.0, "Hf": 0.56, "Mg": 0.0, "Sm": 0.0}, "threshold_shift_V": -0.671, "largest_force_left_eV_per_angstrom": 0.284, "dopants": {"Mg": {"effective_coordination_number": 4.61, "oxygen_bond_angstrom": 2.042, "share_of_its_oxygens_on_Si": 0.53, "share_of_its_oxygens_on_Hf": 0.53}, "Sm": {"effective_coordination_number": 5.39, "oxygen_bond_angstrom": 2.33, "share_of_its_oxygens_on_Si": 0.53, "share_of_its_oxygens_on_Hf": 0.53}}, "Si_O_Si_bridges": 41, "oxygens_on_one_Si": 14, "O_O_bonds": 0}, "structure_from_the_learned_potentials": {"cell_angstrom": [10.5, 10.5, 29.0], "elements": "O O O O O Si Si O Si Si Si Si O O O O O O Si O O O Si O Si Si O Si Si O O O O O O Si O O O O Si O O O O Si Si Si O O O Si Si Si O O O O O O O Si O O O Si O O Si Si O O Hf Hf O Hf Hf O Hf O O O O O Hf O O O O Hf O O Hf Hf Hf Hf Hf O Hf O O Hf Hf O O O O O O O O Hf O O Hf O Hf O O O O O Hf O O Hf O O O O O Hf O O O O Hf O Hf O O O Hf O O Mg Sm Mg O O Sm O O Sm O O O Sm O Mg Mg O", "tags": "111000101010110100111100010011000101110011101011010100111101110001110000212121122211121111122121111122212111222222222221211111122122211121121222111111111111111111", "positions_angstrom": [[7.156, 0.824, 9.381], [1.033, 8.008, 9.573], [9.858, 7.415, 13.249], [3.056, 2.138, 5.438], [9.836, 2.84, 7.731], [6.588, 8.017, 8.688], [8.994, 6.409, 12.304], [6.633, 6.939, 7.484], [2.651, 8.249, 9.461], [5.746, 5.693, 6.996], [3.249, 3.38, 13.788], [9.728, 3.36, 6.177], [8.862, 10.131, 10.825], [1.034, 5.466, 13.557], [7.892, 8.933, 8.533], [1.154, 10.135, 14.06], [4.562, 0.267, 6.606], [6.863, 2.815, 7.671], [6.13, 7.175, 11.704], [0.436, 3.87, 11.524], [4.733, 2.839, 13.983], [6.318, 7.303, 10.095], [1.737, 2.535, 6.272], [1.404, 1.349, 7.348], [3.181, 6.99, 6.851], [0.528, 6.522, 10.006], [0.522, 5.616, 8.68], [4.098, 9.515, 7.472], [8.63, 0.579, 12.17], [2.141, 2.152, 13.802], [2.936, 9.624, 8.624], [5.341, 8.984, 8.361], [10.031, 4.957, 6.302], [3.356, 0.427, 15.286], [1.696, 6.51, 6.45], [10.101, 2.637, 10.957], [3.204, 8.373, 10.979], [3.395, 10.452, 12.654], [3.284, 7.019, 8.486], [5.412, 4.876, 8.357], [7.082, 9.542, 16.277], [0.474, 1.846, 9.837], [5.645, 5.772, 12.256], [1.871, 3.975, 7.04], [2.973, 4.156, 12.392], [6.883, 3.196, 6.076], [3.791, 8.87, 12.424], [1.548, 4.891, 12.138], [3.531, 8.483, 6.349], [3.287, 8.147, 13.807], [0.426, 2.668, 5.316], [2.496, 0.523, 13.926], [5.512, 3.273, 8.471], [0.095, 1.511, 8.304], [9.614, 6.399, 10.787], [7.492, 8.204, 15.459], [1.705, 6.033, 11.021], [8.494, 5.033, 12.953], [6.562, 4.777, 5.947], [8.63, 10.318, 13.558], [7.244, 1.478, 11.915], [8.382, 10.276, 9.255], [9.449, 0.382, 8.206], [4.343, 6.039, 6.271], [8.344, 2.953, 5.469], [7.195, 2.092, 10.387], [5.838, 2.915, 10.038], [7.661, 7.433, 12.26], [0.892, 5.282, 7.142], [4.426, 1.811, 6.229], [4.299, 2.592, 7.652], [5.72, 2.302, 5.381], [7.42, 1.681, 23.254], [0.331, 0.942, 19.583], [2.167, 0.537, 23.673], [9.819, 5.299, 17.961], [3.92, 1.688, 23.253], [5.936, 6.852, 19.64], [9.319, 8.648, 17.74], [2.164, 5.791, 23.681], [0.417, 2.941, 21.675], [9.167, 8.231, 23.623], [3.729, 1.956, 17.939], [8.386, 0.068, 16.395], [3.683, 0.517, 19.469], [5.672, 0.537, 23.677], [0.354, 9.886, 18.253], [1.067, 4.558, 17.248], [3.945, 4.797, 17.734], [7.431, 2.8, 19.471], [5.068, 7.546, 16.732], [0.415, 5.466, 21.867], [3.915, 6.941, 23.251], [1.936, 8.365, 18.243], [9.168, 9.598, 22.144], [4.007, 5.915, 16.108], [7.939, 6.884, 20.024], [10.202, 8.703, 15.887], [8.301, 2.18, 16.566], [0.295, 7.178, 18.221], [9.165, 5.789, 23.684], [0.416, 1.684, 23.254], [5.669, 9.602, 22.148], [2.171, 1.79, 19.964], [5.667, 5.793, 23.68], [8.489, 3.643, 17.991], [8.239, 6.748, 17.959], [8.93, 1.502, 19.799], [7.42, 0.216, 21.856], [5.667, 2.979, 23.628], [9.168, 2.976, 23.636], [2.166, 9.605, 22.145], [2.164, 8.232, 23.617], [0.416, 8.192, 21.664], [7.418, 6.938, 23.253], [0.416, 0.219, 21.858], [9.167, 4.348, 22.162], [7.427, 2.939, 21.675], [5.663, 8.233, 23.623], [2.924, 4.349, 15.09], [3.918, 8.193, 21.665], [3.661, 9.655, 17.864], [2.217, 3.233, 18.411], [2.188, 9.716, 19.97], [9.92, 2.136, 15.411], [5.243, 8.425, 18.573], [2.448, 4.535, 19.951], [7.422, 8.188, 21.667], [3.916, 5.465, 21.868], [5.782, 4.181, 20.01], [3.921, 0.219, 21.861], [5.667, 4.353, 22.158], [2.169, 2.978, 23.628], [5.36, 9.927, 19.956], [0.519, 2.221, 18.127], [5.798, 5.42, 15.334], [0.415, 6.94, 23.25], [9.036, 5.154, 19.979], [4.213, 5.486, 19.61], [9.166, 0.532, 23.674], [8.956, 8.592, 19.799], [7.419, 5.465, 21.867], [2.164, 4.352, 22.157], [3.919, 2.941, 21.671], [7.074, 9.072, 17.848], [7.398, 6.334, 16.143], [5.026, 1.78, 16.075], [8.324, 8.48, 13.775], [8.603, 2.948, 10.327], [6.627, 1.834, 17.961], [0.396, 4.065, 15.156], [5.382, 8.524, 12.283], [3.43, 7.271, 19.041], [6.493, 4.251, 13.583], [9.855, 1.645, 12.215], [5.738, 10.222, 15.788], [6.98, 2.724, 15.316], [1.115, 7.844, 14.459], [9.245, 5.268, 16.02], [3.991, 9.088, 15.737], [10.013, 0.134, 15.033], [2.488, 7.541, 16.336]]}, "structure_after_r2SCAN": {"cell_angstrom": [10.5, 10.5, 29.0], "elements": "O O O O O Si Si O Si Si Si Si O O O O O O Si O O O Si O Si Si O Si Si O O O O O O Si O O O O Si O O O O Si Si Si O O O Si Si Si O O O O O O O Si O O O Si O O Si Si O O Hf Hf O Hf Hf O Hf O O O O O Hf O O O O Hf O O Hf Hf Hf Hf Hf O Hf O O Hf Hf O O O O O O O O Hf O O Hf O Hf O O O O O Hf O O Hf O O O O O Hf O O O O Hf O Hf O O O Hf O O Mg Sm Mg O O Sm O O Sm O O O Sm O Mg Mg O", "tags": "111000101010110100111100010011000101110011101011010100111101110001110000212121122211121111122121111122212111222222222221211111122122211121121222111111111111111111", "positions_angstrom": [[7.154, 0.804, 9.382], [1.108, 7.988, 9.682], [9.79, 7.331, 13.364], [3.056, 2.138, 5.438], [9.836, 2.84, 7.731], [6.588, 8.017, 8.688], [9.135, 6.232, 12.375], [6.633, 6.939, 7.484], [2.711, 8.239, 9.464], [5.746, 5.693, 6.996], [3.333, 3.093, 13.611], [9.728, 3.36, 6.177], [8.872, 10.13, 10.822], [1.222, 5.413, 13.362], [7.892, 8.933, 8.533], [1.182, 9.908, 13.848], [4.562, 0.267, 6.606], [6.863, 2.815, 7.671], [6.193, 6.959, 11.634], [0.528, 3.794, 11.468], [4.795, 2.504, 13.779], [6.331, 7.231, 10.046], [1.737, 2.535, 6.272], [1.404, 1.349, 7.348], [3.181, 6.99, 6.851], [0.671, 6.46, 10.024], [0.522, 5.616, 8.68], [4.098, 9.515, 7.472], [8.659, 0.548, 12.191], [2.202, 1.896, 13.661], [2.936, 9.624, 8.624], [5.341, 8.984, 8.361], [10.031, 4.957, 6.302], [3.374, 0.08, 15.158], [1.696, 6.51, 6.45], [10.126, 2.593, 10.955], [3.41, 8.248, 10.913], [3.52, 10.295, 12.539], [3.284, 7.019, 8.486], [5.412, 4.876, 8.357], [7.172, 9.195, 16.23], [0.482, 1.783, 9.84], [5.68, 5.56, 12.146], [1.871, 3.975, 7.04], [3.074, 3.898, 12.227], [6.883, 3.196, 6.076], [3.97, 8.733, 12.361], [1.732, 4.762, 11.986], [3.531, 8.483, 6.349], [3.445, 7.991, 13.705], [0.426, 2.668, 5.316], [2.544, 0.269, 13.792], [5.512, 3.273, 8.471], [0.095, 1.511, 8.304], [9.836, 6.297, 10.905], [7.73, 7.91, 15.401], [1.946, 5.863, 10.842], [8.757, 4.801, 12.994], [6.562, 4.777, 5.947], [8.656, 10.194, 13.525], [7.276, 1.477, 11.924], [8.39, 10.268, 9.253], [9.449, 0.382, 8.206], [4.343, 6.039, 6.271], [8.344, 2.953, 5.469], [7.216, 2.07, 10.377], [5.865, 2.904, 10.036], [7.736, 7.125, 12.158], [0.892, 5.282, 7.142], [4.426, 1.811, 6.229], [4.299, 2.592, 7.652], [5.72, 2.302, 5.381], [7.321, 1.089, 23.095], [0.152, 0.754, 19.621], [2.068, -0.054, 23.514], [9.866, 4.88, 17.781], [3.82, 1.096, 23.094], [5.859, 6.37, 19.464], [9.299, 8.294, 17.803], [2.065, 5.199, 23.522], [0.318, 2.349, 21.516], [9.068, 7.639, 23.464], [3.663, 1.497, 17.813], [8.514, -0.336, 16.396], [3.615, 0.025, 19.335], [5.573, -0.055, 23.518], [0.178, 9.576, 18.536], [1.104, 4.156, 17.0], [3.953, 4.312, 17.622], [7.358, 2.579, 19.264], [5.209, 7.168, 16.523], [0.316, 4.874, 21.708], [3.816, 6.349, 23.092], [1.842, 8.045, 17.968], [9.069, 9.007, 21.985], [4.062, 5.504, 16.039], [7.838, 6.322, 19.878], [10.776, 8.576, 16.222], [8.367, 1.79, 16.452], [0.279, 6.759, 18.175], [9.066, 5.197, 23.525], [0.317, 1.092, 23.095], [5.569, 9.01, 21.989], [2.114, 1.308, 19.798], [5.568, 5.201, 23.521], [8.405, 3.362, 17.702], [8.231, 6.333, 17.878], [8.747, 1.216, 19.67], [7.32, -0.376, 21.697], [5.567, 2.388, 23.469], [9.069, 2.384, 23.477], [2.067, 9.013, 21.986], [2.065, 7.64, 23.458], [0.317, 7.6, 21.505], [7.319, 6.346, 23.094], [0.317, -0.373, 21.699], [9.068, 3.756, 22.002], [7.327, 2.347, 21.516], [5.564, 7.642, 23.464], [3.022, 4.067, 14.895], [3.819, 7.601, 21.506], [3.662, 9.233, 17.644], [2.171, 2.794, 18.248], [2.282, 9.102, 19.803], [10.023, 1.785, 15.358], [5.179, 7.968, 18.404], [2.345, 4.063, 19.796], [7.323, 7.596, 21.508], [3.817, 4.874, 21.709], [5.666, 3.735, 19.872], [3.821, -0.373, 21.702], [5.568, 3.762, 22.0], [2.07, 2.387, 23.469], [5.294, 9.42, 19.815], [0.333, 2.014, 18.133], [5.871, 4.986, 15.258], [0.316, 6.348, 23.091], [8.887, 4.534, 19.823], [4.092, 5.084, 19.484], [9.067, -0.059, 23.515], [8.859, 8.075, 19.766], [7.32, 4.873, 21.708], [2.065, 3.76, 21.998], [3.82, 2.349, 21.512], [7.06, 8.697, 17.775], [7.412, 6.03, 16.043], [5.061, 1.489, 15.956], [8.145, 8.374, 13.58], [8.63, 2.918, 10.321], [6.626, 1.516, 17.77], [0.345, 3.806, 14.83], [5.569, 8.357, 12.287], [3.38, 6.81, 18.731], [6.626, 3.891, 13.424], [9.864, 1.638, 12.242], [5.866, 9.864, 15.622], [7.135, 2.296, 15.103], [1.258, 7.595, 14.387], [9.31, 5.056, 15.887], [4.121, 8.741, 15.581], [10.177, -0.181, 15.058], [2.623, 7.041, 16.163]]}, "notes_on_the_results": {"known_limit": "Where our DFT code holds a lanthanide's 4f shell in the core, it uses pslibrary's PAW files with an added f projector. That projector was set by agreement with VASP, so a repeat in VASP isn't wholly independent. "}, "run_times": ["melt and quench of 2 cells with the learned potential PET-MAD, 64 runs (162 atoms): 2,073 to 5,385 s each on 4 vCPUs (AMD EPYC, Intel Xeon).", "r²SCAN relaxation in our DFT code, 128 runs (162 atoms): 126 to 837 s each on 16 vCPUs (AMD EPYC, Intel Xeon).", "HSE06 single point in our DFT code, 4 runs (162 atoms): 454 to 574 s each on 16 vCPUs (AMD EPYC)."]}